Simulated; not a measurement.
{"material": "LaCu2", "structure_type": "space group P6/mmm", "space_group": "P6/mmm (191)", "method": "Plane-wave PAW DFT, on a perfect, fully ordered crystal. r²SCAN, PBEsol and RPBE each relaxed it at 0 K within its space group, and searched its primitive cell for a lower electronic or magnetic state. Each keeps its own lattice. The main method is r²SCAN, whose lattice and moments any further method takes, with no such search. Spin–orbit coupling is left out unless it's named. The linearised Boltzmann equation was solved with harmonic phonons and their couplings from density-functional perturbation theory. It leaves out thermal expansion, anharmonicity, defects, and scattering by other electrons or by spins. A mean resistivity is that of the mean conductivity. A mean free path is the Fermi surface's ρλ over the resistivity, unless it's weighted by the current.", "lab_check": "This method missed its lab check. At room temperature the main method differed from the measured phonon-limited resistivities of 10 compounds by a factor of 1.6 on average (7 too low). Studies of one compound can differ by 70%. It differed from 16 less certain values, most of which include defects' resistance, by a factor of 1.9 on average (15 too low).", "conventional_cell_by_method": {"r²SCAN": {"a_A": 4.2993, "c_A": 3.8693}, "PBEsol": {"a_A": 4.2682, "c_A": 3.7694}, "RPBE": {"a_A": 4.396, "c_A": 3.9063}}, "primitive_cell_in_r²SCAN": {"vectors_A": [[4.2993, 0.0, 0.0], [-2.1496, 3.7233, 0.0], [0.0, 0.0, 3.8693]], "fractional_sites": [["La", 0.0, 0.0, 0.0], ["Cu", 0.3333, 0.6667, 0.5], ["Cu", 0.6667, 0.3333, 0.5]]}, "by_method": {"r²SCAN": {"resistivity_uohm_cm": {"295 K": {"along a": 16.4, "along c": 27.7, "mean": 19.0}, "373 K": {"along a": 21.0, "along c": 35.4, "mean": 24.3}, "673 K": {"along a": 39.1, "along c": 65.0, "mean": 45.0}}, "at_295_K": {"mean_free_path_nm": {"along a": 6.05, "along c": 5.65}, "current_weighted_mean_free_path_nm": {"along a": 6.37, "along c": 6.28}}, "on_the_0_K_Fermi_surface": {"electron_phonon_coupling": 0.459, "transport_coupling": {"along a": 0.447, "along c": 0.462}, "log_mean_phonon_meV": 9.13, "squared_plasma_energy_eV2": {"along a": 31.9, "along c": 19.1}}}, "PBEsol": {"resistivity_uohm_cm": {"295 K": {"along a": 15.0, "along c": 26.0, "mean": 17.5}, "373 K": {"along a": 19.2, "along c": 33.1, "mean": 22.3}, "673 K": {"along a": 35.8, "along c": 61.4, "mean": 41.6}}, "at_295_K": {"mean_free_path_nm": {"along a": 6.38, "along c": 6.01}, "current_weighted_mean_free_path_nm": {"along a": 6.72, "along c": 6.65}}, "on_the_0_K_Fermi_surface": {"electron_phonon_coupling": 0.415, "transport_coupling": {"along a": 0.406, "along c": 0.42}, "log_mean_phonon_meV": 9.47, "squared_plasma_energy_eV2": {"along a": 31.8, "along c": 18.6}}}, "RPBE": {"resistivity_uohm_cm": {"295 K": {"along a": 16.2, "along c": 28.1, "mean": 18.9}, "373 K": {"along a": 20.7, "along c": 35.8, "mean": 24.1}, "673 K": {"along a": 38.8, "along c": 66.2, "mean": 45.0}}, "at_295_K": {"mean_free_path_nm": {"along a": 6.33, "along c": 5.96}, "current_weighted_mean_free_path_nm": {"along a": 6.63, "along c": 6.69}}, "on_the_0_K_Fermi_surface": {"electron_phonon_coupling": 0.399, "transport_coupling": {"along a": 0.389, "along c": 0.396}, "log_mean_phonon_meV": 9.15, "squared_plasma_energy_eV2": {"along a": 28.1, "along c": 16.3}}}, "r²SCAN with spin–orbit coupling": {"resistivity_uohm_cm": {"295 K": {"along a": 16.7, "along c": 27.9, "mean": 19.2}, "373 K": {"along a": 21.3, "along c": 35.6, "mean": 24.6}, "673 K": {"along a": 39.5, "along c": 65.5, "mean": 45.5}}, "at_295_K": {"mean_free_path_nm": {"along a": 6.0, "along c": 5.6}, "current_weighted_mean_free_path_nm": {"along a": 6.32, "along c": 6.24}}, "on_the_0_K_Fermi_surface": {"electron_phonon_coupling": 0.46, "transport_coupling": {"along a": 0.449, "along c": 0.463}, "log_mean_phonon_meV": 9.13, "squared_plasma_energy_eV2": {"along a": 31.6, "along c": 19.1}}}}, "mean_resistivity_at_295_K": {"range_across_methods_as_percent_of_their_mean": 9.4, "over_copper's_in_the_same_functional": {"r²SCAN": 11.5, "PBEsol": 10.8, "RPBE": 10.1, "r²SCAN with spin–orbit coupling": 11.6}}, "convergence_in_r²SCAN_at_295_K": {"meshes": {"electrons": [16, 16, 16], "phonons": [4, 4, 4], "scattering": [16, 16, 16]}, "compared_with": {"electrons": [24, 24, 24], "phonons": [6, 6, 6], "scattering": [24, 24, 24]}, "largest_change_of_the_resistivity_along_an_axis_percent": 0.1}, "run_times": ["r²SCAN relaxation of the crystal, with a search for lower electronic states, in the DFT code (3 atoms): 193 s on 32 vCPUs (AMD EPYC 9755).", "PBEsol relaxation of the crystal, with a search for lower electronic states, in the DFT code (3 atoms): 66 s on 32 vCPUs (AMD EPYC 9755).", "RPBE relaxation of the crystal, with a search for lower electronic states, in the DFT code (3 atoms): 28 s on 32 vCPUs (Intel Xeon).", "r²SCAN phonons and phonon-limited resistivity, in the DFT code, 2 runs (3 atoms): 288 to 3,148 s each on 32 vCPUs (AMD EPYC, Intel Xeon).", "PBEsol phonons and phonon-limited resistivity, in the DFT code, 2 runs (3 atoms): 214 to 340 s each on 32 vCPUs (AMD EPYC).", "RPBE phonons and phonon-limited resistivity, in the DFT code, 2 runs (3 atoms): 465 to 706 s each on 32 vCPUs (AMD EPYC 9755, Intel Xeon).", "r²SCAN with spin–orbit coupling phonons and phonon-limited resistivity, in the DFT code, 2 runs (3 atoms): 1,349 to 1,474 s each on 32 vCPUs (AMD EPYC).", "r²SCAN phonons and phonon-limited resistivity, in the DFT code (3 atoms): 58 s on one H100."]}